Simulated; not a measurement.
{"formula": "BaZrS3", "space_group": "Pnma", "property": "the gap in a hybrid whose share of exact exchange follows the crystal's screening", "method": {"name": "a dielectric-dependent hybrid, starting from the crystal as relaxed in r²SCAN+rVV10", "program": "dft", "run_in": "DD-r²SCANH with spin–orbit coupling", "in_general": "DD-r²SCANH is r²SCAN with a share 1/ε∞ of exact exchange at every range. Elements beyond Ni bring spin–orbit coupling, except beside some lanthanides. Zero-point motion, narrowing wide gaps by up to 1 eV, is omitted. Allowing for both, over 39 solids (Riemelmoser et al., 2026, Nat. Commun. 17, 8323) its mean error was 0.1 eV for gaps under 4.5 eV and 0.4 above. HSE06 rivals it only below 2 eV. The DFT code gives the permittivity and the levels, and our own scripts find the band edges among them.", "caveats": ["This hybrid has no fitted number, but its authors chose r²SCAN as its base by agreement with measured band gaps, and this crystal may have been among those compared."]}, "values": {"band_gap_by_DD-r²SCANH_in_eV": 1.93, "excess_of_the_least_direct_gap_over_the_band_gap_by_DD-r²SCANH_in_eV": 0, "electronic_permittivity_by_r²SCAN": 8.26}, "structure": {"cell": {"a": 7.098, "b": 9.993, "c": 7.011}, "sites": [["Ba", "4c", 0.0467, 0.25, 0.4902], ["Zr", "4a", 0, 0, 0], ["S", "4c", 0.4951, 0.25, 0.5633], ["S", "8d", 0.2105, 0.533, 0.7105]], "relaxed_in": "r²SCAN+rVV10", "starting_structure": "a calculated one from the Materials Project"}, "notes_on_the_results": {"notes": ["The DFT code calculated the crystal as relaxed in r²SCAN+rVV10, with no atom moved, in the dielectric-dependent hybrid DD-r²SCANH, which here is r²SCAN with 12.1% exact exchange at every range.", "That share is the inverse of the electronic permittivity, which by perturbation theory in r²SCAN is 8.26, the mean of the principal values 8.19, 8.29 and 8.32.", "Band gap in DD-r²SCANH, with spin–orbit coupling: 1.93 eV, direct, at Γ. Without the coupling the band gap is 1.98 eV. The change that the coupling makes was found on a coarser k-mesh."]}, "run_times": {"this_calculation": ["r²SCAN DFPT permittivity and Born charges with their ground state (20 atoms, 72 k-points, further k-points of its own for the field's response): 1.7 min on 16 vCPUs (AMD EPYC).", "r²SCAN-based global hybrid single point with band energies (20 atoms, 32 k-points, bands at 4 k-points): 82 s on 32 vCPUs (AMD EPYC).", "r²SCAN-based global hybrid single point with band energies (20 atoms, 8 k-points, bands at 8 k-points): 96 s on 16 vCPUs (AMD EPYC).", "r²SCAN+SOC single point with band energies (20 atoms, 18 k-points, with a search for the band edges over many further k-points): 15 s on 16 vCPUs (AMD EPYC).", "r²SCAN-based global hybrid+SOC single point (20 atoms, 8 k-points): 13 min on 16 vCPUs (Intel Xeon).", "Together these used 5.2 vCPU-hours."]}}